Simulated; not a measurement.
{"formula": "K2Zn3RhF12", "space_group": "C2/m", "property": "relaxed structure and formation energy", "method": {"name": "r²SCAN", "program": "dft", "known_error": "On oxides and halides in our tests, it missed measured formation enthalpies by 0.07 eV per atom and volumes by 1% on average. Its competing phases and elements may have used any of our builds. Put on one zero, their energies agreed within 0.13 meV per atom in nine of ten, but about one magnetic run in fifty ended in another state."}, "notes": ["A learned potential took the relaxation's first steps, and DFT finished it. No distortion of lower symmetry was looked for, except any that an order of spins or orbitals brings, so the crystal may be unstable against one.", "The hull is built from a list of measured and predicted phases of these elements, in the same method. Most of those were relaxed by a learned potential and then loosely by DFT, which in a few left the potential's cell as it was.", "In our tests the cohesive energies of 22 transition metals missed by 0.4 eV per atom on average, and a compound carries its elements' errors in proportion.", "The states at the Fermi level are averaged over about 0.1 eV.", "A label such as Zn1 counts that element's sites, in the structure's order.", "The formation energy is relative to bcc K, hcp Zn, fcc Rh and F₂ molecules.", "Our list of phases has no other structure of this formula, so none was compared.", "Without a U, r²SCAN can turn an insulating oxide or halide with moments into a metal.", "The calculation leaves out spin–orbit coupling, which is strong on Rh, and can change or remove the moments, and with them the order and any gap.", "r²SCAN can give a metal moments that are too large, or that the real one lacks, and can choose the wrong order."], "caution": "Some of these results are doubtful; see the notes after them.", "structure": {"cell": {"a": 12.465, "b": 7.306, "c": 7.561, "beta": 124.22}, "sites": [["K", "4i", 0.3604, 0, 0.7138], ["Zn", "2a", 0, 0, 0], ["Zn", "4e", 0.25, 0.25, 0], ["Rh", "2c", 0, 0, 0.5], ["F", "4i", 0.0738, 0, 0.3304], ["F", "4i", 0.3227, 0, 0.0546], ["F", "8j", 0.1242, 0.1856, 0.667], ["F", "8j", 0.1259, 0.1966, 0.0727]], "relaxed_in": "r²SCAN", "before_relaxation": {"source": "a calculated one from the Alexandria database", "space_group": "R-3m", "cell": {"a": 7.297, "c": 19.12}, "sites": [["K", "6c", 0, 0, 0.4026], ["Zn", "9d", 0.5, 0, 0.5], ["Rh", "3a", 0, 0, 0], ["F", "18h", 0.1296, 0.8704, 0.9441], ["F", "18h", 0.1357, 0.8643, 0.1915]]}}, "values": {"formation_energy_eV_per_atom": -2.453, "energy_above_hull_meV_per_atom": 71, "cohesive_energy_eV_per_atom": 3.68, "band_gap_eV": 0.0, "states_at_fermi_level_per_eV_per_atom": 0.22, "unenhanced_sommerfeld_coefficient_mJ_per_K2_per_mol_of_atoms": 0.52, "density_g_per_cm3": 3.53, "volume_Å3_per_atom": 15.82, "magnetic_order": "ferromagnetic", "kind_of_order_is_decided_in_this_method": false, "net_moment_μB_per_formula_unit": 0.96, "dimensions_of_bonding": 3, "is_polar": false, "nearest_neighbours_Å": {"Rh–F": 1.91, "Zn–F": 1.95, "K–F": 2.69}, "neighbours": {"K": "7 F at 2.69 to 3.30 Å [2 more F at 3.62 Å]", "Zn1 and Zn2": "6 F at 1.95 to 2.14 Å [ZnF₆ octahedron, angles 83 to 97°]", "Rh": "6 F (4 at 1.91 and 2 at 1.95 Å) [RhF₆ octahedron, angles 86 to 94°]", "F1 and F3": "1 Rh at 1.91 to 1.95 Å, 1 Zn at 2.12 to 2.14 Å (Rh–F–Zn 136°) and 1 K at 3.08 to 3.09 Å", "F2": "2 Zn at 1.98 Å (135° apart) and 2 K at 2.87 and 3.30 Å", "F4": "2 Zn at 1.95 and 1.96 Å (135° apart) and 1 K at 2.69 Å"}, "shortest_distances_of_other_pairs_Å": {"Zn–Zn": 3.61, "K–Zn": 3.64, "K–K": 3.73, "Zn–Rh": 3.75, "K–Rh": 3.82}, "lowest_mixture_of_other_formulas": [{"formula": "ZnF2", "space_group": "P4_2/mnm", "share_of_atoms": 0.5, "formation_energy_eV_per_atom": -2.591, "structure_is_from": "the Materials Project"}, {"formula": "K2RhF6", "space_group": "P-3m1", "share_of_atoms": 0.5, "formation_energy_eV_per_atom": -2.457, "structure_is_from": "the Materials Project"}], "energy_above_that_mixture_meV_per_atom": 71}, "notes_on_the_results": {"notes": ["The crystal's relaxation moved far from the starting structure.", "The crystal's relaxation began in space group R-3m with 18 atoms in the primitive cell, and didn't keep that symmetry.", "Through its 6 F, each Zn shares corners with 4 Zn (Zn–F–Zn 135°) and 2 Rh. Through its 6 F, Rh shares corners with 6 Zn. That count leaves out K.", "The magnetic order is undecided, since the lowest states are too close to rank with confidence. The spins lie 7.2 Å or more apart and hardly couple, so they would be paramagnetic at all but the lowest temperatures.", "The starting structure's symmetry leaves electrons in a partly filled degenerate level, so strains that split it were tried too, and led to this state.", "Any gap is under 0.05 eV. Its Fermi level lies about 0.1 eV below a gap of about 2.2 eV, with 1 hole between them for every 18 atoms."]}, "run_times": {"relaxation_and_ground_state": ["The learned potential PET-MAD, first guess at the structure, which DFT may not use (18 atoms): 22 s on 4 vCPUs (AMD EPYC).", "r²SCAN single point, 3 runs (18 atoms, spin-polarised): from 33 s (50 k-points, light settings) to 60 s (50 k-points) on 4 vCPUs (Intel Xeon), summing to 2.2 min.", "r²SCAN single point, 2 runs (spin-polarised): 17 s (36 atoms, 32 k-points, light settings) and 59 s (18 atoms, 7×7×7 k-mesh) on 16 vCPUs (Intel Xeon).", "r²SCAN relaxation (18 atoms, 5×5×5 k-mesh, spin-polarised, 5 steps): 56 s on 16 vCPUs (Intel Xeon).", "r²SCAN single point, 3 runs (18 atoms, light settings): from 15 s (4×4×4 k-mesh) to 35 s (50 k-points, spin-polarised) on 4 vCPUs (Intel Xeon), summing to 83 s.", "r²SCAN single point, 11 runs (spin-polarised): from 13 s (18 atoms, 4×4×4 k-mesh, light settings) to 99 s (36 atoms, 192 k-points) on 16 vCPUs (Intel Xeon), summing to 6.6 min.", "r²SCAN relaxation, 3 runs (spin-polarised): from 71 s (36 atoms, 72 k-points, 6 steps) to 3.9 min (36 atoms, 72 k-points, 15 steps) on 16 vCPUs (Intel Xeon), summing to 6.9 min.", "r²SCAN single point with band energies, 2 runs (18 atoms, 336 k-points, spin-polarised): 67 s (bands at 40 k-points) and 76 s (bands at 239 k-points) on 16 vCPUs (Intel Xeon).", "Together these used 5.1 vCPU-hours."]}}